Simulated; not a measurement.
{"formula": "C2S7Cl6", "space_group": "P-1", "property": "effective masses", "method": {"name": "r²SCAN+rVV10 without spin–orbit coupling or phonons, as the bare bands' conductivity masses, averaged over each edge's carriers at 300 K", "program": "The DFT code and BoltzTraP2 26.3.1"}, "notes": ["A carrier's mass is the harmonic mean over directions.", "The distance to the next band is the least at one k-point, among the states within 0.1 eV of the edge.", "Values are capped at 50 mₑ. A heavier mass is only rough, and the interpolation's noise can make it far too light.", "Coordinates of k are in the reciprocal axes of the conventional cell.", "The remaining notes are on the crystal's structure and ground state.", "In a crystal of molecules, the gap in r²SCAN+rVV10 was typically 35 to 45% narrower than by G₀W₀ in our tests."], "structure": {"cell": {"a": 5.657, "b": 10.937, "c": 12.484, "alpha": 104.69, "beta": 92.77, "gamma": 96.21}, "sites": [["C", "2i", 0.011, 0.034, 0.3197], ["C", "2i", 0.4294, 0.4568, 0.6744], ["S", "2i", 0.0756, 0.0112, 0.8297], ["S", "2i", 0.09, 0.1356, 0.1193], ["S", "2i", 0.1505, 0.7327, 0.8703], ["S", "2i", 0.2128, 0.729, 0.1357], ["S", "2i", 0.2771, 0.5418, 0.114], ["S", "2i", 0.3751, 0.7929, 0.0128], ["S", "2i", 0.3872, 0.4547, 0.8189], ["Cl", "2i", 0.0895, 0.8195, 0.6108], ["Cl", "2i", 0.1362, 0.0942, 0.6358], ["Cl", "2i", 0.1342, 0.4575, 0.6196], ["Cl", "2i", 0.3241, 0.0472, 0.3487], ["Cl", "2i", 0.3878, 0.4048, 0.3355], ["Cl", "2i", 0.45, 0.6805, 0.4008]], "relaxed_in": "r²SCAN+rVV10", "starting_structure": "a measured one from the Crystallography Open Database"}, "values": {"electron_mass_mₑ": 3.4, "electron_masses_by_direction_mₑ": {"at 17° from [1−10]": 1.6, "at 18° from [110]": 4.6, "normal to the ab plane": 29}, "electron_density_of_states_mass_mₑ": 4.3, "effective_density_of_conduction_states_at_300_K_per_cm3": 2.2e+20, "conduction_bottom_at": "near k = (0.04, 0.1, −0.06)", "distance_to_the_next_conduction_band_eV": 0.13, "hole_mass_mₑ": 5.7, "hole_masses_by_direction_mₑ": {"at 18° from b": 3.3, "at 11° from a": 4.8, "at 3° from the normal to the ab plane": "over 50"}, "hole_density_of_states_mass_mₑ": 6.2, "effective_density_of_valence_states_at_300_K_per_cm3": 3.9e+20, "valence_top_at": "near k = (0.47, 0.16, −0.23)", "distance_to_the_next_valence_band_eV": 0.0}, "ground_state": {"method": "r²SCAN+rVV10", "program": "dft", "energy_above_hull_meV_per_atom": 96, "magnetic_order": "none"}, "notes_on_the_results": {"notes": ["Holes, whose edge lies at a point near k = (0.47, 0.16, −0.23): 3.32 mₑ at 18° from b, 4.77 at 11° from a and 53 at 3° from the normal to the ab plane, with a harmonic mean of 5.66. Their density-of-states mass, with all bands and valleys, is 6.22 mₑ. At the edge's own wavevector, the next band lies 0.14 eV lower. Among the states within 0.1 eV of the edge, that vertical distance falls to zero."], "on_the_method": {"known_error": "We have no test on crystals of molecules or on bands as narrow as its electrons' and holes', whose masses depend strongly on the functional, and whose real carriers often hop as small polarons."}}, "run_times": {"this_property": ["r²SCAN+rVV10 single point with band energies, 7 runs (30 atoms, 16 k-points): from 8 s (bands at 2 k-points) to 77 s (bands at 320 k-points) on 16 vCPUs (AMD EPYC), summing to 4.5 min.", "BoltzTraP2, band interpolation and Boltzmann transport (30 atoms, 9 bands, 771 irreducible k-points): 21 s on 4 vCPUs (AMD EPYC).", "Together these used 74 vCPU-minutes."]}}